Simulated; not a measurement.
{"formula": "TlAlCr2O8", "space_group": "C2/m", "property": "electric field gradients and quadrupole couplings", "method": {"name": "r²SCAN", "program": "dft", "known_error": "In our tests on 74 crystals, 83 quadrupole couplings of various elements lay typically 10% from the measured ones, and within 25% four times in five, though small ones can be far off."}, "notes": ["The gradients are for atoms at rest. Vzz is the tensor's principal value of largest size. A coupling is the size of eQVzz/h, for the isotope's tabulated quadrupole moment Q (Stone, IAEA, INDC(NDS)-0833, 2021). A site's number counts its element's sites in the structure's order.", "Spin–orbit coupling is left out, which can move the gradients at and beside Tl. In our tests it moved some heavy elements' by next to nothing, and Bi's in Bi₂Se₃ by over half.", "We haven't compared a gradient at Tl with measurement, so the known error doesn't cover it.", "The remaining notes are on the crystal's structure and ground state.", "In a chromate or an alkali metal's vanadate, the gap in r²SCAN can be too wide, as four were by 15 to 23% in our tests."], "caution": "Some of these results are doubtful; see the notes after them.", "values": {"sites": {"Tl": {"Vzz_1e21_V_per_m2": -9.34, "asymmetry": 0.07}, "Al": {"Vzz_1e21_V_per_m2": 0.22, "asymmetry": 0.48, "Vzz_axis": "along a", "isotope": "27Al", "quadrupole_coupling_size_MHz": 0.778, "highest_NQR_line_MHz": 0.224}, "Cr": {"Vzz_1e21_V_per_m2": 0.71, "asymmetry": 0.69, "isotope": "53Cr", "quadrupole_coupling_size_MHz": 2.58, "highest_NQR_line_MHz": 1.39}, "O1": {"Vzz_1e21_V_per_m2": 3.94, "asymmetry": 0.83, "isotope": "17O", "quadrupole_coupling_size_MHz": 2.44, "highest_NQR_line_MHz": 0.663}, "O2": {"Vzz_1e21_V_per_m2": 2.06, "asymmetry": 0.17, "isotope": "17O", "quadrupole_coupling_size_MHz": 1.28, "highest_NQR_line_MHz": 0.381}, "O3": {"Vzz_1e21_V_per_m2": 5.01, "asymmetry": 0.14, "isotope": "17O", "quadrupole_coupling_size_MHz": 3.1, "highest_NQR_line_MHz": 0.926}}}, "structure": {"cell": {"a": 8.653, "b": 5.361, "c": 7.759, "beta": 94.57}, "sites": [["Tl", "2a", 0, 0, 0], ["Al", "2c", 0, 0, 0.5], ["Cr", "4i", 0.3687, 0, 0.7006], ["O", "4i", 0.214, 0, 0.5659], ["O", "4i", 0.3244, 0, 0.897], ["O", "8j", 0.0273, 0.2453, 0.3304]], "relaxed_in": "r²SCAN", "starting_structure": "a calculated one, made by putting other elements into a structure from the Materials Project or the Crystallography Open Database and relaxing it with the learned potential PET-OMat"}, "ground_state": {"method": "r²SCAN", "program": "dft", "energy_above_hull_meV_per_atom": 0, "magnetic_order": "none"}, "notes_on_the_results": {"notes": ["By Löwdin's projections, Al's p orbital along the axis of Vzz holds 0.42 electrons, and the two across it 0.43 each on average. These counts move charge from anions to cations, so they compare only between sites with like neighbours, and to about 0.03 electron. In our tests an imbalance of under 0.2 electron followed the gradient poorly.", "Where the asymmetry is near 1, Vzz's sign and axis say little."]}, "run_times": {"this_property": ["r²SCAN single point with electric field gradients (12 atoms, 240 k-points): 22 s on 4 vCPUs (Intel Xeon).", "r²SCAN single point (12 atoms, 240 k-points): 39 s on 4 vCPUs (Intel Xeon).", "Together these used 4.1 vCPU-minutes."]}}